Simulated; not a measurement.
{"material": "amorphous SiO₂/largely crystalline HfO₂ with an oxide layer of 75% Ce and 25% Ta", "family": "dipole layers between amorphous silica and largely crystalline hafnia", "design": {"dopant": "Ce", "codopant": "Ta", "share": 25}, "added_cations_1e14_per_cm2": {"Ce": 5.44, "Ta": 1.81}, "method": "Learned potentials made this structure. NEP89 quenched the two films, and PET-MAD relaxed them, and then, with every mass set to 25 u, melted the middle of the stack at 5000 K, held it at 3200 K for 4.5 ps, cooled it to 1400 K in 9 ps and then to 100 K, and relaxed it. r²SCAN at 500 eV (PAW, Γ point, dipole correction) then relaxed it for up to 12 steps, towards 0.12 eV/Å. Atoms tagged 0 stayed where the potentials put them, and those tagged 2 moved as one body. The undoped stacks' and crystalline oxides' values were calculated beforehand in the DFT code, with the same PAW files. A threshold shift is the vacuum step of a blank, which is the same stack with a layer of HfO₂, less this stack's.", "check_against_measurements": "This method missed its check: for six elements, differences between mean shifts were 0.32 V off, where 0.25 was allowed and predicting no change gives 0.44. That supports a large change's direction, and not its size. The other quantities are unchecked. No measured shift was compared for Ce.", "limits": "There is no silicon channel, gate metal or fixed charge, and the layer was put at the interface by hand. The potentials have no explicit long-range electrostatics. PET-MAD's energies favour large dipoles more than r²SCAN's do, so it probably exaggerates differences between layers. The slab's free faces can set its gap. The melt's height is fixed by an assumed volume for each oxide, which the added thickness mostly repeats.", "note": "This is one small glass. Its step scatters from glass to glass by 0.6 to 1.2 V, depending on the layer, so only the mean of many is a prediction. A state's shares are as the DFT code divides it among the atoms, and another division would give other shares.", "zero_of_the_shifts": "The blank only adds HfO₂ to HfO₂, which should shift nothing, yet its vacuum step lies 0.26 ± 0.05 V from that of the stack with no layer, for an unknown cause. So the zero of these shifts is unsure by about that much, and those from the blank were mostly more negative than the measured ones.", "threshold_shift_of_all_cells_V": {"mean": -0.373, "standard_error": 0.055, "cells": 120, "mean_from_the_stack_with_no_layer": -0.098}, "r2SCAN": {"vacuum_step_hafnia_less_silica_eV": -0.799, "slab_gap_eV": 1.299, "highest_filled_state_shares": {"O": 0.95, "Si": 0.0, "Hf": 0.04, "Ta": 0.0, "Ce": 0.01}, "lowest_empty_state_shares": {"O": 0.04, "Si": 0.0, "Hf": 0.0, "Ta": 0.0, "Ce": 0.96}, "threshold_shift_V": -0.117, "largest_force_left_eV_per_angstrom": 0.104, "dopants": {"Ce": {"effective_coordination_number": 4.82, "oxygen_bond_angstrom": 2.218, "share_of_its_oxygens_on_Si": 0.44, "share_of_its_oxygens_on_Hf": 0.44}, "Ta": {"effective_coordination_number": 4.62, "oxygen_bond_angstrom": 1.914, "share_of_its_oxygens_on_Si": 0.27, "share_of_its_oxygens_on_Hf": 0.45}}, "Si_O_Si_bridges": 40, "oxygens_on_one_Si": 16, "O_O_bonds": 0}, "structure_from_the_learned_potentials": {"cell_angstrom": [10.5, 10.5, 30.0], "elements": "O O O O O O O O O O Si O O Si O Si O Si Si Si O O Si O Si Si O O O O O O O O O Si Si Si Si O O O O Si Si Si Si O O O O O O Si O Si Si Si O Si Si O O O Si O O O O O O O O O Hf O O Hf O O O O Hf Hf O Hf Hf O O O O O O O Hf Hf Hf O O O Hf O O O O Hf O O O O O Hf Hf O O O O Hf O O O Hf Hf O O Hf Hf O O O Hf O Hf O O Hf Hf O Hf O Hf O O O O O O O Ta O Ta O Ce O O O Ce Ce O O O Ce Ce O Ce O O O O", "tags": "1111110101100110011011001100011111101000000011001010110101000101010000002122121222221111211211111221122111122212122222112121221122222111112122111111111111111111111111111", "positions_angstrom": [[3.072, 2.913, 10.904], [8.411, 8.292, 15.624], [9.606, 9.77, 10.943], [1.326, 0.616, 10.195], [9.853, 4.955, 11.102], [4.723, 1.429, 12.71], [4.453, 9.65, 6.884], [8.573, 3.055, 12.505], [8.537, 1.467, 6.436], [8.596, 7.222, 10.553], [3.724, 4.352, 11.388], [7.376, 3.233, 5.123], [0.946, 4.693, 7.125], [4.589, 5.609, 16.7], [5.803, 10.406, 10.605], [6.876, 3.673, 9.046], [5.668, 2.308, 6.648], [5.926, 9.097, 11.584], [1.641, 2.231, 10.46], [7.638, 4.477, 6.164], [7.499, 4.754, 10.067], [6.924, 2.14, 9.661], [7.037, 1.801, 5.908], [3.736, 7.984, 8.943], [4.612, 9.154, 17.881], [10.467, 10.304, 9.682], [4.227, 7.091, 6.537], [0.634, 2.072, 6.716], [2.06, 8.692, 7.018], [9.696, 7.847, 12.872], [5.218, 4.128, 11.944], [3.858, 5.621, 10.312], [7.445, 8.969, 12.064], [0.524, 2.654, 11.541], [4.606, 7.872, 18.936], [10.15, 5.696, 7.148], [8.904, 8.436, 11.614], [1.544, 3.213, 7.454], [5.978, 0.838, 9.295], [6.539, 0.26, 5.531], [0.088, 8.867, 8.85], [5.784, 6.479, 8.513], [7.687, 3.846, 7.662], [4.573, 2.698, 7.774], [4.294, 0.158, 13.581], [4.695, 6.885, 9.693], [0.469, 8.68, 7.268], [9.09, 5.178, 6.023], [5.418, 7.722, 10.882], [5.279, 3.87, 8.688], [5.081, 9.33, 12.957], [10.352, 9.984, 6.492], [2.118, 3.979, 15.127], [1.715, 4.844, 13.83], [9.738, 0.863, 8.623], [9.982, 3.729, 12.157], [5.798, 6.813, 6.906], [8.852, 5.701, 10.098], [4.536, 1.378, 8.73], [9.944, 0.983, 7.022], [3.575, 8.362, 7.354], [2.835, 9.978, 13.771], [6.461, 5.6, 6.077], [2.728, 4.831, 12.578], [6.073, 9.755, 6.747], [3.327, 1.715, 17.321], [9.519, 5.755, 8.642], [6.605, 8.215, 6.595], [3.15, 3.108, 7.113], [6.627, 10.364, 8.163], [1.504, 2.949, 9.042], [10.481, 7.232, 6.751], [4.662, 1.398, 23.06], [8.256, 5.193, 15.306], [1.16, 8.119, 24.45], [1.158, 9.373, 22.866], [10.394, 6.13, 16.964], [6.409, 5.535, 23.349], [1.381, 10.496, 19.163], [1.162, 6.648, 23.062], [6.408, 4.16, 24.82], [8.156, 9.375, 22.867], [9.91, 5.536, 23.349], [4.662, 2.868, 24.451], [4.75, 0.561, 15.102], [1.036, 3.942, 20.74], [6.44, 1.453, 19.553], [9.901, 5.195, 21.287], [8.159, 6.651, 23.059], [7.941, 7.896, 18.834], [1.436, 7.924, 18.903], [1.163, 4.122, 22.87], [6.389, 8.029, 20.848], [6.302, 0.073, 21.182], [2.887, 6.493, 19.538], [1.13, 9.2, 20.734], [2.898, 1.46, 19.426], [2.912, 1.72, 24.877], [2.909, 4.161, 24.828], [8.287, 5.414, 19.103], [8.27, 3.996, 20.69], [9.905, 1.721, 24.877], [2.912, 6.972, 24.877], [6.559, 5.33, 21.164], [4.679, 2.456, 19.406], [6.46, 6.481, 19.431], [2.936, 8.014, 20.955], [6.409, 9.412, 24.825], [8.16, 1.403, 23.051], [4.66, 6.65, 23.058], [2.978, 0.081, 21.172], [9.907, 0.285, 23.35], [4.654, 3.877, 20.838], [6.408, 6.969, 24.876], [9.91, 6.971, 24.875], [4.666, 9.374, 22.864], [4.657, 4.123, 22.868], [2.909, 0.286, 23.349], [4.661, 5.387, 19.55], [9.907, 2.742, 20.548], [1.159, 1.398, 23.066], [4.647, 9.157, 20.823], [4.661, 8.119, 24.449], [9.918, 10.392, 21.217], [2.91, 9.412, 24.818], [8.16, 2.869, 24.446], [7.977, 9.392, 17.222], [6.043, 5.881, 17.429], [8.16, 4.127, 22.864], [6.414, 1.718, 24.874], [8.159, 8.12, 24.45], [9.908, 4.163, 24.821], [6.412, 0.283, 23.349], [2.807, 5.303, 21.22], [3.144, 5.791, 17.512], [9.909, 6.896, 18.809], [8.218, 9.172, 20.717], [4.562, 10.353, 19.048], [1.16, 2.871, 24.454], [0.779, 0.579, 16.806], [2.911, 5.533, 23.354], [9.905, 9.412, 24.822], [9.924, 7.962, 20.603], [2.802, 2.803, 20.967], [1.56, 6.412, 14.246], [9.944, 8.85, 17.835], [5.969, 9.225, 17.08], [6.512, 2.82, 21.045], [4.811, 2.077, 16.28], [6.142, 1.676, 17.431], [1.214, 9.411, 17.31], [6.445, 2.803, 14.936], [1.275, 4.293, 17.102], [8.648, 0.703, 16.863], [3.248, 9.113, 16.997], [1.056, 8.496, 15.648], [6.478, 2.726, 12.89], [9.75, 6.986, 14.861], [9.842, 3.338, 17.064], [4.708, 4.017, 16.361], [4.41, 6.61, 15.424], [7.676, 4.016, 16.719], [3.007, 8.05, 14.72], [7.889, 2.787, 18.922], [9.819, 1.511, 18.42], [1.394, 2.798, 18.856], [7.956, 10.498, 19.207], [1.053, 5.409, 19.251], [0.175, 4.412, 13.462]]}, "structure_after_r2SCAN": {"cell_angstrom": [10.5, 10.5, 30.0], "elements": "O O O O O O O O O O Si O O Si O Si O Si Si Si O O Si O Si Si O O O O O O O O O Si Si Si Si O O O O Si Si Si Si O O O O O O Si O Si Si Si O Si Si O O O Si O O O O O O O O O Hf O O Hf O O O O Hf Hf O Hf Hf O O O O O O O Hf Hf Hf O O O Hf O O O O Hf O O O O O Hf Hf O O O O Hf O O O Hf Hf O O Hf Hf O O O Hf O Hf O O Hf Hf O Hf O Hf O O O O O O O Ta O Ta O Ce O O O Ce Ce O O O Ce Ce O Ce O O O O", "tags": "1111110101100110011011001100011111101000000011001010110101000101010000002122121222221111211211111221122111122212122222112121221122222111112122111111111111111111111111111", "positions_angstrom": [[3.09, 2.927, 10.891], [8.489, 8.524, 15.563], [9.57, 9.795, 10.918], [1.319, 0.625, 10.205], [9.892, 5.022, 11.102], [4.813, 1.512, 12.621], [4.453, 9.65, 6.884], [8.658, 3.152, 12.549], [8.537, 1.467, 6.436], [8.56, 7.238, 10.526], [3.755, 4.365, 11.349], [7.376, 3.233, 5.123], [0.946, 4.693, 7.125], [4.67, 5.796, 16.641], [5.796, 10.39, 10.587], [6.876, 3.673, 9.046], [5.668, 2.308, 6.648], [5.916, 9.105, 11.583], [1.655, 2.241, 10.46], [7.638, 4.477, 6.164], [7.521, 4.741, 10.073], [6.931, 2.136, 9.653], [7.037, 1.801, 5.908], [3.736, 7.984, 8.943], [4.682, 9.367, 17.833], [10.466, 10.309, 9.677], [4.227, 7.091, 6.537], [0.634, 2.072, 6.716], [2.06, 8.692, 7.018], [9.722, 7.878, 12.814], [5.268, 4.151, 11.852], [3.843, 5.63, 10.274], [7.433, 8.97, 12.066], [0.556, 2.7, 11.542], [4.68, 8.083, 18.877], [10.15, 5.696, 7.148], [8.887, 8.453, 11.58], [1.544, 3.213, 7.454], [5.978, 0.838, 9.295], [6.539, 0.26, 5.531], [0.088, 8.867, 8.85], [5.784, 6.479, 8.513], [7.687, 3.846, 7.662], [4.573, 2.698, 7.774], [4.345, 0.292, 13.537], [4.695, 6.892, 9.689], [0.469, 8.68, 7.268], [9.09, 5.178, 6.023], [5.388, 7.724, 10.908], [5.279, 3.87, 8.688], [5.083, 9.408, 12.957], [10.352, 9.984, 6.492], [2.214, 4.165, 15.138], [1.804, 4.978, 13.811], [9.738, 0.863, 8.623], [10.063, 3.812, 12.165], [5.798, 6.813, 6.906], [8.856, 5.715, 10.095], [4.536, 1.378, 8.73], [9.944, 0.983, 7.022], [3.575, 8.362, 7.354], [2.866, 10.156, 13.734], [6.461, 5.6, 6.077], [2.815, 4.872, 12.57], [6.073, 9.755, 6.747], [3.41, 1.933, 17.275], [9.519, 5.755, 8.642], [6.605, 8.215, 6.595], [3.15, 3.108, 7.113], [6.627, 10.364, 8.163], [1.504, 2.949, 9.042], [10.481, 7.232, 6.751], [4.734, 1.631, 23.012], [8.337, 5.404, 15.277], [1.232, 8.352, 24.401], [1.229, 9.606, 22.818], [10.464, 6.338, 16.94], [6.481, 5.768, 23.301], [1.455, 10.711, 19.106], [1.234, 6.88, 23.013], [6.48, 4.393, 24.771], [8.228, 9.608, 22.818], [9.981, 5.769, 23.301], [4.734, 3.1, 24.403], [4.814, 0.727, 15.042], [1.106, 4.168, 20.7], [6.504, 1.677, 19.513], [9.973, 5.431, 21.222], [8.231, 6.883, 23.011], [8.007, 8.124, 18.786], [1.509, 8.149, 18.858], [1.235, 4.355, 22.821], [6.454, 8.256, 20.798], [6.375, 0.302, 21.129], [2.963, 6.72, 19.497], [1.204, 9.429, 20.693], [2.966, 1.685, 19.39], [2.983, 1.953, 24.829], [2.981, 4.394, 24.779], [8.354, 5.642, 19.052], [8.336, 4.225, 20.644], [9.977, 1.954, 24.828], [2.983, 7.204, 24.829], [6.636, 5.561, 21.112], [4.746, 2.672, 19.377], [6.528, 6.708, 19.391], [3.014, 8.236, 20.91], [6.481, 9.644, 24.776], [8.232, 1.636, 23.002], [4.732, 6.883, 23.01], [3.048, 0.309, 21.118], [9.979, 0.518, 23.302], [4.724, 4.098, 20.798], [6.48, 7.202, 24.828], [9.981, 7.204, 24.827], [4.738, 9.607, 22.816], [4.729, 4.356, 22.82], [2.981, 0.518, 23.301], [4.734, 5.616, 19.521], [9.969, 2.977, 20.477], [1.231, 1.631, 23.018], [4.718, 9.38, 20.786], [4.733, 8.352, 24.401], [9.993, 10.623, 21.148], [2.982, 9.645, 24.77], [8.232, 3.102, 24.397], [8.045, 9.608, 17.166], [6.116, 6.067, 17.382], [8.232, 4.36, 22.815], [6.486, 1.951, 24.826], [8.231, 8.353, 24.402], [9.98, 4.396, 24.772], [6.484, 0.516, 23.3], [2.869, 5.528, 21.166], [3.236, 5.987, 17.458], [9.962, 7.113, 18.796], [8.285, 9.406, 20.674], [4.63, 10.564, 18.994], [1.232, 3.104, 24.405], [0.854, 0.777, 16.746], [2.982, 5.766, 23.306], [9.976, 9.645, 24.773], [9.993, 8.195, 20.55], [2.865, 3.023, 20.93], [1.645, 6.558, 14.182], [10.007, 9.067, 17.788], [6.036, 9.437, 17.025], [6.588, 3.043, 21.002], [4.873, 2.265, 16.214], [6.187, 1.876, 17.384], [1.284, 9.618, 17.271], [6.539, 2.959, 14.906], [1.326, 4.524, 17.093], [8.703, 0.934, 16.814], [3.318, 9.318, 16.946], [1.142, 8.639, 15.621], [6.56, 2.822, 12.862], [9.799, 7.149, 14.853], [9.885, 3.558, 17.054], [4.81, 4.213, 16.279], [4.495, 6.794, 15.358], [7.75, 4.187, 16.689], [3.056, 8.224, 14.686], [7.936, 3.018, 18.86], [9.887, 1.707, 18.387], [1.472, 3.023, 18.803], [8.029, 10.724, 19.152], [1.132, 5.634, 19.198], [0.278, 4.51, 13.449]]}, "run_times": ["melt and quench of 2 cells with the learned potential PET-MAD, 64 runs (169 atoms): 2,068 to 5,326 s each on 4 vCPUs (AMD EPYC, Intel Xeon).", "r²SCAN relaxation, 127 runs (169 atoms): 461 to 5,617 s each on 16 vCPUs (AMD EPYC, Intel Xeon).", "HSE06 single point, 4 runs (169 atoms): 771 to 1,297 s each on 16 vCPUs (AMD EPYC, Intel Xeon)."]}